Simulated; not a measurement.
{"formula": "Sr7Hf(BO3)6", "space_group": "R-3", "property": "core-level shift in X-ray photoemission", "of": {"line": "Sr 3d", "reference": "strontium, in space group 225"}, "method": {"name": "r²SCAN without spin–orbit coupling, with a core electron taken out of one atom in a supercell of 64 atoms, and the valence electrons relaxed (ΔSCF). Our own script subtracts the reference crystal's result", "program": "VASP 6.6.1, with our DFT code and pydefect 0.10.1 for a charged supercell's images", "known_error": "In our tests on 16 lines of oxides with a gap, 11 shifts were 0.4 to 1.5 eV above the measured ones, by 1.1 on average, and the others, which were Ti's and those of the narrow-gap Bi₂O₂Se, were up to 0.8 below them."}, "notes": ["The hole leaves the supercell charged. The screening part includes a correction of +0.73 eV for its periodic images, with the electrons' permittivity of 3.0 that our DFT code gives in r²SCAN.", "Counted from the valence band's top, as the known error's measurements of such crystals are too, a shift tells as much of that top as of the atom's charge. Counted from the Fermi level, as most spectra are, the line would lie higher by up to that top's real distance from the conduction band. The top is r²SCAN's, whose error differs between kinds of state, so a small shift between two crystals with unlike tops may be the functional's.", "The sites of Sr are numbered as the structure lists them, and a value without a site is the mean over its atoms.", "A positive shift is a higher binding energy than the reference's. The initial-state part is from the level's depth in the ground state, and the screening part is positive where the hole is screened less well than in the reference. Satellites, vibrations and surfaces are left out.", "The level's depth is from the crystal's own cell, and the screening part from two runs of the supercell with the same settings, with the hole and without. There the hole's atom is a species of its own, and the others may have softer PAW files.", "The reference was calculated at its measured structure.", "The remaining notes are on the crystal's structure and ground state.", "The gap in r²SCAN is typically 20 to 30% too narrow, by our tests."], "structure": {"cell": {"a": 12.497, "c": 9.413}, "sites": [["Sr", "3a", 0, 0, 0], ["Sr", "18f", 0.0406, 0.4628, 0.316], ["Hf", "3b", 0, 0, 0.5], ["B", "18f", 0.0553, 0.1988, 0.2429], ["O", "18f", 0.0067, 0.7428, 0.7992], ["O", "18f", 0.0399, 0.1561, 0.3844], ["O", "18f", 0.0475, 0.8669, 0.1581]], "relaxed_in": "r²SCAN", "starting_structure": "a calculated one from the Materials Cloud three-dimensional crystals database, as copied in the data set Massive Atomic Diversity"}, "values": {"binding_energy_from_the_valence_band_top_eV": 131.53, "binding_energy_shift_eV": -2.67, "initial_state_part_eV": -4.77, "screening_part_eV": 2.1, "binding_energy_from_the_valence_band_top_by_site_eV": {"Sr1": 131.18, "Sr2": 131.59}, "binding_energy_shift_by_site_eV": {"Sr1": -3.02, "Sr2": -2.61}, "initial_state_part_by_site_eV": {"Sr1": -5.13, "Sr2": -4.71}, "screening_part_by_site_eV": {"Sr1": 2.11, "Sr2": 2.09}, "counted_from": "the valence band's top", "reference_counted_from": "the Fermi level"}, "ground_state": {"method": "r²SCAN", "program": "our DFT code", "energy_above_hull_meV_per_atom": 0, "magnetic_order": "none"}, "run_times": {"this_property": ["Our DFT code, r²SCAN DFPT permittivity and Born charges with their ground state (32 atoms, 3×3×3 k-mesh, further k-points of its own for the field's response): 23 s on 16 vCPUs (AMD EPYC).", "pydefect, image-charge correction: 2 s on 4 vCPUs (AMD EPYC).", "Its runs, timed or not, include those on its reference."]}}